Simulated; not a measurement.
{"formula": "Cs2Cu2CdBr6", "space_group": "C2/m", "property": "effective masses", "method": {"name": "r²SCAN+rVV10 without spin–orbit coupling or phonons, as the bare bands' conductivity masses, averaged over each edge's carriers at 300 K", "program": "The DFT code and BoltzTraP2 26.3.1"}, "notes": ["A carrier's mass is the harmonic mean over directions.", "The distance to the next band is the least at one k-point, among the states within 0.1 eV of the edge.", "The remaining notes are on the crystal's structure and ground state.", "r²SCAN binds monovalent Cu in halides too weakly against divalent Cu and the metal, by 0.3 to 0.5 eV for each Cu atom in our tests against measurement. So it makes the real CuCl, CuBr and CuI unstable, and halides with less Cu too stable.", "r²SCAN+rVV10 puts Cu's and Ag's filled d levels too high, so such a compound's gap is typically 1 to 2 eV too narrow, and can close."], "caution": "Some of these results are doubtful; see the notes after them.", "structure": {"cell": {"a": 13.542, "b": 7.736, "c": 7.78, "beta": 122.5}, "sites": [["Cs", "4i", 0.2425, 0, 0.7329], ["Cu", "4i", 0.4379, 0, 0.3012], ["Cd", "2a", 0, 0, 0], ["Br", "4i", 0.2446, 0, 0.2264], ["Br", "8j", 0.022, 0.2423, 0.2776]], "relaxed_in": "r²SCAN+rVV10", "starting_structure": "a calculated one from the Alexandria database"}, "values": {"electron_mass_mₑ": 0.25, "electron_masses_by_direction_mₑ": {"along b": 0.21, "at 17° from a": 0.27, "at 17° from the normal to the ab plane": 0.29}, "electron_density_of_states_mass_mₑ": 0.25, "effective_density_of_conduction_states_at_300_K_per_cm3": 3.1e+18, "conduction_bottom_at": "Γ", "distance_to_the_next_conduction_band_eV": 2.75, "hole_mass_mₑ": 2.1, "hole_masses_by_direction_mₑ": {"along b": 0.97, "at 2° from [10−1]": 3.3, "at 22° from the normal to the ab plane": 14}, "hole_density_of_states_mass_mₑ": 3.5, "effective_density_of_valence_states_at_300_K_per_cm3": 1.6e+20, "valence_top_at": "Γ", "distance_to_the_next_valence_band_eV": 0.0}, "ground_state": {"method": "r²SCAN+rVV10", "program": "dft", "energy_above_hull_meV_per_atom": 36, "magnetic_order": "none"}, "notes_on_the_results": {"notes": ["The gap of these bands, 0.74 eV, is well under HSE06's with spin–orbit coupling, 1.80, so a light band's mass is probably too light."], "on_the_method": {"known_error": "These bands' gap is far from HSE06's, which our tests don't cover, and a light band's mass can then be off by a factor of two or more."}}, "run_times": {"this_property": ["r²SCAN+rVV10 single point with band energies, 6 runs (11 atoms, 72 k-points): from 5 s (bands at 50 k-points) to 26 s (bands at 320 k-points) on 16 vCPUs, summing to 1.7 min.", "BoltzTraP2, band interpolation and Boltzmann transport (11 atoms, 5 bands, 649 irreducible k-points): 25 s on 4 vCPUs (Intel Xeon).", "Together these used 29 vCPU-minutes."]}}